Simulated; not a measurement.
{"formula": "Na2SrCoO4", "space_group": "I-4", "property": "magnetic ground state among collinear orders", "method": {"name": "r²SCAN+U (U = 2.3 eV on Co)", "program": "dft", "known_error": "On oxides and halides with a U in our tests, it told rightly whether a magnet has a net moment or is an antiferromagnet in 158 of 184, missed measured ordered moments by 0.3 μB on average, and gave an order to 10 of 11 that really have none. Its competing phases and elements may have used any of our builds. Put on one zero, their energies agreed within 0.13 meV per atom in nine of ten, but about one magnetic run in fifty ended in another state."}, "notes": ["The moments are spins alone, and a site's is that within a sphere whose radius is about 0.4 of its atom's shortest bond.", "In our tests on oxides, the gap in r²SCAN with a U missed measured ones by 0.5 eV on average, and was about as often too wide as too narrow."], "caution": "Some of these results are doubtful; see the notes after them.", "values": {"magnetic_order": "antiferromagnetic", "kind_of_order_is_decided_in_this_method": true, "net_moment_μB_per_formula_unit": 0.0, "site_moments_μB": {"Co": [2.13, -2.13], "O": [0.14, -0.14]}, "list_of_orders": [{"order": "the ground state's order (spins opposed in half of the Co–Co pairs at 5.21 Å, all at 5.67 Å and all at 6.63 Å)", "energy_meV_per_magnetic_atom": -6.9}, {"order": "spins opposed in half of the Co–Co pairs at 5.21 Å, all at 5.67 Å and none at 6.63 Å", "energy_meV_per_magnetic_atom": -6.9}, {"order": "spins opposed in half of the Co–Co pairs at 5.21 Å, half at 5.67 Å and all at 6.63 Å", "energy_meV_per_magnetic_atom": -4.0}, {"order": "spins opposed in all of the Co–Co pairs at 5.21 Å, none at 5.67 Å and none at 6.63 Å", "energy_meV_per_magnetic_atom": -2.0}, {"order": "parallel spins", "energy_meV_per_magnetic_atom": 0}]}, "structure": {"cell": {"a": 5.674, "c": 6.633}, "sites": [["Na", "2a", 0, 0, 0], ["Na", "2c", 0, 0.5, 0.25], ["Sr", "2b", 0, 0, 0.5], ["Co", "2d", 0, 0.5, 0.75], ["O", "8g", 0.2025, 0.2662, 0.795]], "relaxed_in": "r²SCAN+U (U = 2.3 eV on Co)", "starting_structure": "a calculated one from the Alexandria database"}, "ground_state": {"method": "r²SCAN+U", "program": "dft", "energy_above_hull_meV_per_atom": 54}, "notes_on_the_results": {"notes": ["By their coarse meshes of k-points, the list's energies can be several meV off.", "Spins are opposed in half of the Co–Co pairs at 5.21 Å and in all at 5.67 Å. The spins form (111) layers 1.7 Å apart, two up and two down.", "This is the lowest state found from seven collinear starts. The list's distances and energies, per Co, are from rougher runs with fewer k-points, on the structure relaxed from parallel spins. With the full k-points, and relaxed only where that promised a gain, this state lies 6.9 meV per Co below parallel spins. Relaxing this order promised next to no gain, so its structure is the one to which the parallel start relaxed. The list leaves out further states, from −1.1 up.", "The electrons with a U may settle in several states, and this is the lowest that a search found in this cell."]}}